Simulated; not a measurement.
{"formula": "LaAuTe2", "space_group": "Pbcm", "property": "Bader charges", "method": {"name": "r²SCAN+rVV10, with Bader's analysis of the density", "program": "our DFT code", "known_error": "In our tests on over 100 crystals, our DFT code's and VASP's mean charges of an element differed by 0.01 e in the median, and by about 0.3 e at most, in perchlorates, where our DFT code's match a calculation with all the electrons."}, "notes": ["Sites are numbered by element in the order of the structure's list, and are given only where an element's atoms differ by 0.05 e or more.", "A Bader charge is not an oxidation state: in a salt it's usually smaller, and in an alloy it also counts how the atoms share the space.", "Our own script averages the atoms' charges, and gives any maximum of the density on a bond between two like atoms of a non-metal or metalloid to those atoms.", "The values leave out spin–orbit coupling.", "The remaining notes are on the crystal's structure and ground state.", "Without spin–orbit coupling, a narrow gap in r²SCAN+rVV10 of a compound of Sb, Te, Hg or Tl can be too wide as well as too narrow.", "With spin–orbit coupling a gap in r²SCAN+rVV10 is usually too narrow, so it needn't be nearer the real one than the gap without."], "structure": {"cell": {"a": 6.837, "b": 8.085, "c": 8.445}, "sites": [["La", "4d", 0.1765, 0.0449, 0.25], ["Au", "4c", 0.4927, 0.25, 0], ["Te", "4c", 0.9083, 0.25, 0], ["Te", "4d", 0.3655, 0.4229, 0.25]], "relaxed_in": "r²SCAN+rVV10", "starting_structure": "a calculated one from the Open Quantum Materials Database"}, "values": {"mean_charges_e": {"La": 1.73, "Au": -0.42, "Te": -0.65}, "charges_of_unlike_sites_e": {"Te1": -0.94, "Te2": -0.36}, "mean_basin_volumes_Å3": {"La": 22.8, "Au": 25.9, "Te": 34.0}}, "ground_state": {"method": "r²SCAN+rVV10", "program": "our DFT code", "energy_above_hull_meV_per_atom": 25, "magnetic_order": "none"}, "run_times": {"this_property": ["Our DFT code, r²SCAN+rVV10 single point with Bader charges (16 atoms, 96 k-points): 20 s on 16 vCPUs (AMD EPYC)."]}}